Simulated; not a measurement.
{"formula": "Ag2MgCrF7", "space_group": "Imma", "property": "magnetic ground state among collinear orders", "method": {"name": "r²SCAN+U (U = 1 eV on Cr)", "program": "dft", "known_error": "On oxides and halides with a U in our tests, it told rightly whether a magnet has a net moment or is an antiferromagnet in 158 of 184, missed measured ordered moments by 0.3 μB on average, and gave an order to 10 of 11 that really have none. Its competing phases and elements may have used any of our builds. Put on one zero, their energies agreed within 0.13 meV per atom in nine of ten, but about one magnetic run in fifty ended in another state."}, "notes": ["The moments are spins alone, and a site's is that within a sphere whose radius is about 0.4 of its atom's shortest bond.", "In our tests on five chlorides and bromides, the gap in r²SCAN with a U was up to 1.5 eV too narrow. We have tested no fluoride, whose gap may be several eV too narrow."], "caution": "Some of these results are doubtful; see the notes after them.", "values": {"magnetic_order": "antiferromagnetic", "kind_of_order_is_decided_in_this_method": false, "net_moment_μB_per_formula_unit": 0.0, "site_moments_μB": {"Cr": [2.41, -2.41]}, "list_of_orders": [{"order": "spins opposed in all of the Cr–Cr pairs at 5.12 Å and none at 5.29 Å", "energy_meV_per_magnetic_atom": -0.3}, {"order": "spins opposed in all of the Cr–Cr pairs at 5.12 Å and half at 5.29 Å", "energy_meV_per_magnetic_atom": -0.2}, {"order": "the ground state's order (spins opposed in all of the Cr–Cr pairs at 5.12 Å and all at 5.29 Å)", "energy_meV_per_magnetic_atom": -0.1}, {"order": "spins opposed in half of the Cr–Cr pairs at 5.12 Å and half at 5.29 Å", "energy_meV_per_magnetic_atom": -0.1}, {"order": "parallel spins", "energy_meV_per_magnetic_atom": 0}]}, "structure": {"cell": {"a": 7.281, "b": 10.237, "c": 7.663}, "sites": [["Ag", "4a", 0, 0, 0], ["Ag", "4c", 0.25, 0.25, 0.25], ["Mg", "4d", 0.25, 0.25, 0.75], ["Cr", "4b", 0, 0, 0.5], ["F", "4e", 0, 0.25, 0.8421], ["F", "8h", 0, 0.0929, 0.2818], ["F", "16j", 0.1912, 0.1148, 0.573]], "relaxed_in": "r²SCAN+U (U = 1 eV on Cr)", "starting_structure": "a guess, made by putting other elements into another crystal's structure, and relaxing or resizing it with learned potentials"}, "ground_state": {"method": "r²SCAN+U", "program": "dft", "energy_above_hull_meV_per_atom": 0}, "notes_on_the_results": {"notes": ["By their coarse meshes of k-points, the list's energies can be several meV off.", "The lowest orders that were compared lie within 1 meV per magnetic atom of each other, so in this method the crystal would order only below about 10 K, if at all, unless other pairs of spins couple more strongly.", "The magnetic order is undecided, since the lowest states are too close to rank with confidence. One of them has a net moment of 3.0 μB per formula unit, and the values are for another. Spins are opposed in all of the Cr–Cr pairs at 5.12 Å and in all at 5.29 Å. The spins form alternating (011) layers, 3.1 Å apart.", "This is the lowest state found from eight collinear starts. The list's distances and energies, per Cr, are from rougher runs with fewer k-points, on the structure relaxed from parallel spins. With the full k-points, and relaxed only where that promised a gain, this state lies 0.1 meV per Cr below parallel spins. Relaxing this order promised next to no gain, so its structure is the one to which the parallel start relaxed. The order that is lowest in the list has no final run to set against this one, so the pattern of the opposed spins is in doubt. The gap depends on the order: in r²SCAN+U and on the same k-points, another state, with a net moment of 3.0 μB per formula unit, has a gap that is 0.17 eV narrower. The list leaves out further states, from +0.1 up."]}}